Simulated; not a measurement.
{"formula": "Cs2ZnSn", "space_group": "Cmcm", "property": "refractive index and optical absorption", "method": {"name": "r²SCAN by independent particles, moved to HSE06's gap, without excitons, local fields, phonons or spin–orbit coupling", "program": "our DFT code", "known_error": "In our tests on 54 crystals with direct gaps over 1.2 eV, it missed the refractive index measured below the gap by 3% on average, while Abbe numbers were about a quarter too high, and absorption near the edge was often only half the measured."}, "notes": ["The onsets share the error of HSE06's gap. In our tests on 150 semiconductors to which it gave 1 to 4 eV, HSE06 missed the measured gap by 0.3 eV on average, and was up to about 1 eV too narrow in ionic ones."], "structure": {"cell": {"a": 12.083, "b": 8.257, "c": 7.077}, "sites": [["Cs", "8g", 0.1645, 0.3384, 0.25], ["Zn", "4a", 0, 0, 0], ["Sn", "4c", 0, 0.7727, 0.25]], "relaxed_in": "r²SCAN", "starting_structure": "a calculated one from the Open Quantum Materials Database"}, "values": {"refractive_index_at_long_wavelengths": 3.02, "electronic_permittivity": 9.12, "refractive_index_at_589_nm": 3.66, "refractive_index_at_589_nm_by_polarisation": {"along a": 2.91, "along b": 3.97, "along c": 4.09}, "birefringence_at_long_wavelengths": 0.68, "birefringence_at_589_nm": 1.177, "abbe_number": null, "onset_of_direct_absorption_at_1_per_μm_eV": 1.13, "onset_above_band_gap_eV": 0.07, "onset_of_direct_absorption_at_10_per_μm_eV": 1.49, "direct_absorption_at_589_nm_per_μm": 45, "efficiency_of_an_ideal_solar_cell_0.5_μm_thick_by_direct_absorption_percent": 29.6}, "ground_state": {"method": "r²SCAN", "program": "our DFT code", "energy_above_hull_meV_per_atom": 0, "magnetic_order": "none"}, "repeats": [{"of": "an absorption spectrum", "report": ["Where the record gives no value, any figure that this repeat has for it isn't a value either.", "Optical spectrum by independent particles, in VASP with r²SCAN, on the structure that r²SCAN relaxed in our DFT code, without excitons, local fields, phonons or spin–orbit coupling. It takes from our DFT code what the highest bands add to ε₁. VASP's own direct gap at our DFT code's k-point is 0.87 eV, against 0.87 in our DFT code. VASP's spectrum is moved to the first run's gaps in HSE06, which weren't repeated here. VASP's usual k-meshes left some of the spectrum's values unsettled, so they are all from a denser run.", "It gives: Kane energy of the transition across the least direct gap, 0.53 eV; absorption coefficient at 589 nm, 46.45 per μm; spread of the onset of absorption between polarisations, 0.31 eV; electronic permittivity by independent particles, 9.07; long-wave birefringence by independent particles, 0.674.", "What follows moves so much on a coarser k-mesh that VASP's result doesn't count as converged, and so it is set aside: photon energy at which absorption reaches 1 per μm, 1.17 eV (1.23 eV on the coarser); height of the onset of absorption above the band gap, 0.11 eV (0.17 eV on the coarser); refractive index at 589 nm, 3.70 (3.56 on the coarser); birefringence at 589 nm, 1.226 (1.285 on the coarser); limiting solar efficiency of a film 500 nm thick, 28.9% (28.0% on the coarser)."]}], "notes_on_the_results": {"notes": ["Every transition is moved up by 0.19 eV, which makes the least direct gap 1.06 eV, as in HSE06. That is also its band gap.", "The transition across r²SCAN's least direct gap, at Γ, is weak: its Kane energy 2|p|²/m is 0.53 eV, as a mean over polarisations (1.6 along a, 0.00 along b and 0.00 along c). The first transition at that point whose mean Kane energy is 1 eV or more lies 1.11 eV higher.", "Some polarisation reaches 1 per μm at 1.07 eV, and at 1.42 eV all of them do, a spread of 0.35 eV. By axis, it is first reached at 1.07 eV along a, 1.40 eV along b and 1.42 eV along c.", "Up to 8 eV, the mean ε₂, smoothed by 0.1 eV, has peaks of 14 at 2.1 eV, 13 at 2.6 eV and 7.4 at 3.9 eV.", "Light of 589 nm lies above the direct gap, so the index there is the real part of a complex one, which we haven't tested and which can change fast with the wavelength. The mean index doesn't rise from 656 nm to 486, where it is 4.21 and 3.05, so it has no Abbe number.", "Sunlight (AM1.5G) offers 45.1 mA/cm² above the band gap of 1.06 eV, of which a film 500 nm thick on a mirror, with no reflection at its front, absorbs 41.8. With only the radiative loss of a perfect absorber with that gap, a film's efficiency would be 29.6%.", "The remaining notes are on the crystal's structure and ground state.", "At its size, the gap in r²SCAN is typically 20 to 40% too narrow, by our tests, and can be under half the real one."]}, "run_times": {"this_property": ["Our DFT code, HSE06 single point with band energies (8 atoms, 60 k-points, bands at 6 k-points): 25 s on 16 vCPUs (AMD EPYC).", "Our DFT code, r²SCAN single point with independent-particle optics (8 atoms, 105 k-points, 103 bands, k·p interpolation between the k-points): 59 s on 4 vCPUs (Intel Xeon).", "Our DFT code, r²SCAN single point with independent-particle optics (8 atoms, 105 k-points, 1 k-point for the optics, 16 empty bands): 27 s on 4 vCPUs (AMD EPYC).", "Together these used 12 vCPU-minutes."]}}